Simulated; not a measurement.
{"material": "amorphous Si₁₄Sb₇Te₇₉", "family": "chalcogenide glasses", "design": {"Ge": 0, "As": 0, "Sb": 7, "Si": 14, "Ga": 0, "chalcogens": {"Te": 100}}, "nominal_atomic_percent": {"Si": 14, "Sb": 7, "Te": 79.0}, "method": "One small cell of this glass, which a learned potential quenched from the melt. r²SCAN-D3 in the DFT code relaxed the atoms without spin, in a cell whose volume the potential had set, and HSE06 was run on the result. A gap lies between a cell's highest filled and lowest empty levels at Γ. The gap without tail states leaves about four orbitals per hundred atoms out of each band. The formation energy is from the elements' crystals, with no correction. The quench is many orders of magnitude faster than any real melt's, and the glass has no hydrogen or pores, so a deposited film may be denser or lighter. This composition may crystallise or unmix when it is really melted. In tests r²SCAN-D3 lowered the potential's resting cells by 20 to 75 meV/atom, so the potential's structures are approximate. No glass with Sb and without Ge was compared with measurements. In such selenides this potential has given Sb four Se at 2.72 Å, where measured Ge–Ga–Sb–Se glasses have three at 2.58 Å, so this network may be its artefact.", "check_against_measurements": "None of these values has been checked against measurements.", "atoms_in_the_cell": {"Sb": 6, "Si": 11, "Te": 64}, "shows_crystalline_order": false, "formation_energy_ev_per_atom": 0.052, "r2scan_gap_ev": 0.407, "r2scan_gap_without_tail_states_ev": 0.923, "hse06_gap_ev": 0.566, "hse06_gap_without_tail_states_ev": 1.228, "relaxation": {"converged": true, "steps": 27, "energy_change_ev": -2.546, "largest_force_left_ev_per_angstrom": 0.066}, "structure_from_the_learned_potential": {"cubic_cell_side_angstrom": 14.298, "positions_angstrom": {"Sb": [[2.411, 13.599, 5.878], [10.606, 8.467, 5.863], [10.454, 3.488, 11.72], [6.414, 8.866, 4.124], [6.706, 13.198, 9.043], [4.852, 3.76, 8.534]], "Si": [[8.293, 5.559, 5.095], [2.896, 9.532, 10.339], [10.466, 4.656, 4.914], [14.049, 5.736, 3.912], [3.584, 6.103, 10.859], [13.333, 3.103, 6.627], [3.033, 13.223, 10.575], [10.831, 14.034, 1.566], [3.294, 11.892, 2.72], [9.737, 11.494, 3.214], [3.106, 0.633, 2.421]], "Te": [[9.097, 10.883, 5.561], [9.387, 6.664, 10.435], [7.709, 14.076, 6.42], [7.504, 1.466, 0.107], [12.072, 5.842, 10.705], [6.542, 10.388, 8.355], [12.786, 7.247, 13.254], [1.245, 11.419, 10.538], [13.703, 9.726, 4.539], [4.373, 5.154, 3.847], [12.315, 11.656, 7.952], [12.061, 12.513, 3.211], [4.384, 11.716, 4.98], [13.102, 8.781, 1.53], [3.877, 1.453, 4.663], [8.509, 13.603, 2.494], [3.848, 10.024, 8.03], [11.52, 9.062, 8.493], [11.164, 13.228, 13.501], [1.165, 13.322, 2.913], [11.416, 2.167, 1.701], [14.212, 4.924, 0.077], [12.411, 9.82, 11.947], [8.612, 10.242, 11.557], [8.255, 7.226, 6.961], [2.613, 9.644, 1.87], [0.498, 10.978, 6.915], [3.987, 6.848, 13.213], [7.128, 2.288, 9.938], [0.73, 3.354, 8.504], [12.595, 0.688, 6.792], [2.431, 4.992, 7.084], [9.059, 0.57, 12.318], [1.747, 0.438, 12.136], [5.65, 6.314, 9.426], [11.648, 6.088, 3.155], [9.397, 12.385, 9.951], [6.473, 3.814, 5.415], [2.273, 2.5, 0.952], [8.597, 2.277, 7.221], [7.698, 11.334, 13.923], [13.475, 11.029, 14.196], [11.608, 4.88, 7.16], [13.627, 0.691, 10.62], [5.198, 12.636, 11.732], [7.899, 6.705, 2.914], [4.703, 13.366, 1.217], [9.602, 4.739, 14.138], [12.827, 2.319, 12.776], [10.939, 1.197, 8.96], [3.707, 0.129, 8.458], [8.646, 7.115, 13.073], [0.473, 7.328, 5.728], [10.051, 2.281, 4.194], [1.43, 6.203, 2.043], [4.732, 3.71, 0.99], [4.516, 9.48, 12.26], [5.702, 2.803, 12.603], [3.127, 3.599, 10.934], [9.383, 9.82, 1.341], [0.104, 3.262, 4.348], [5.25, 8.975, 1.553], [1.537, 7.415, 10.134], [4.371, 7.441, 5.455]]}}, "structure_relaxed_by_dft": {"cubic_cell_side_angstrom": 14.298, "positions_angstrom": {"Sb": [[2.166, 13.568, 5.993], [10.629, 8.654, 5.631], [10.891, 3.707, 11.547], [6.498, 8.763, 3.97], [6.475, 13.256, 9.089], [4.904, 3.449, 8.855]], "Si": [[8.142, 5.471, 4.992], [3.159, 9.305, 10.313], [10.261, 4.41, 4.816], [13.895, 5.463, 4.118], [3.781, 5.96, 11.173], [13.186, 2.873, 6.767], [2.853, 13.053, 10.657], [11.052, 14.02, 1.462], [3.273, 12.045, 2.653], [9.847, 11.535, 3.154], [3.132, 0.888, 2.674]], "Te": [[9.12, 11.062, 5.493], [8.662, 6.269, 10.275], [6.923, 13.909, 6.094], [8.297, 2.207, 0.046], [11.545, 6.239, 10.628], [6.79, 10.371, 8.629], [12.836, 7.658, 13.503], [1.346, 11.05, 10.417], [13.423, 9.687, 4.793], [4.06, 5.234, 3.927], [12.337, 11.501, 8.244], [12.15, 12.553, 3.209], [3.984, 11.568, 5.038], [13.611, 9.325, 1.352], [3.617, 1.565, 5.047], [8.614, 13.55, 2.158], [4.204, 9.756, 8.043], [11.152, 9.048, 8.374], [11.608, 13.22, 13.38], [1.193, 13.547, 2.801], [11.647, 2.121, 1.549], [0.364, 5.441, 14.178], [12.014, 10.33, 12.294], [9.172, 10.185, 11.568], [8.215, 7.143, 6.823], [2.962, 9.905, 1.401], [0.407, 10.638, 7.087], [4.337, 6.942, 13.409], [7.151, 2.142, 9.941], [0.596, 3.247, 8.6], [12.384, 0.441, 6.89], [2.138, 4.768, 6.89], [9.114, 0.373, 12.272], [1.397, 0.066, 12.278], [5.591, 6.206, 9.396], [11.566, 5.886, 3.187], [9.475, 12.625, 9.928], [6.173, 3.932, 5.525], [2.358, 2.653, 1.082], [8.292, 1.885, 6.634], [8.45, 11.643, 13.896], [14.154, 11.555, 14.073], [11.292, 4.553, 7.13], [13.559, 0.723, 10.605], [5.02, 12.839, 11.813], [7.621, 6.476, 2.717], [4.851, 13.694, 1.578], [9.957, 4.717, 14.117], [13.421, 2.91, 12.473], [10.386, 1.052, 8.67], [3.518, 14.293, 8.517], [8.027, 6.355, 13.052], [0.426, 6.854, 6.107], [9.977, 2.008, 4.092], [1.174, 6.395, 2.371], [4.793, 3.915, 0.974], [4.955, 9.336, 12.097], [5.984, 2.818, 12.882], [3.237, 3.499, 11.251], [9.404, 9.689, 1.433], [14.121, 2.967, 4.427], [5.757, 9.895, 1.445], [1.755, 7.223, 10.318], [3.964, 7.802, 4.829]]}}, "run_times": ["a learned potential's quench at 0.5 K/ps in LAMMPS, 4 melts to a run, 4 runs (400 atoms): 3,689 to 4,272 s each on 4 vCPUs (Intel Xeon).", "a learned potential's quench of 6 small cells in LAMMPS (80 atoms): 192 s on 4 vCPUs (AMD EPYC).", "r²SCAN-D3 relaxation, 6 runs (79 to 81 atoms): 160 to 524 s each on 16 vCPUs (AMD EPYC).", "r²SCAN-D3 single point, 6 runs (79 to 81 atoms): 9 to 28 s each on 16 vCPUs (AMD EPYC, Intel Xeon).", "HSE06 single point, 6 runs (79 to 81 atoms): 25 to 77 s each on 16 vCPUs (AMD EPYC)."]}